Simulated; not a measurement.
{"formula": "LaBiSnO6", "space_group": "P-31c", "property": "spin–orbit splittings at the band edges", "method": {"name": "r²SCAN with spin–orbit coupling", "program": "dft", "known_error": "In our tests on 11 semiconductors with no atom heavier than tellurium, r²SCAN's split-off energies were typically 5% under the measured ones (in Carrier and Wei, arXiv:cond-mat/0403409), while its gaps are usually too narrow, and its spin splittings have had only one test against measurement (Sakano et al., arXiv:1205.3005)."}, "notes": ["The bands, and so the gap, were made self-consistent with spin–orbit coupling, with no atom moved.", "The crystal has an inversion, which with time reversal keeps every level twofold, so no band's spins are split.", "Coordinates of k are in the reciprocal axes of the conventional cell.", "The remaining notes are on the crystal's structure and ground state.", "The gap in r²SCAN is typically 20 to 30% too narrow, by our tests."], "structure": {"cell": {"a": 5.469, "c": 10.428}, "sites": [["La", "2b", 0, 0, 0], ["Bi", "2c", "1/3", "2/3", 0.25], ["Sn", "2d", "2/3", "1/3", 0.25], ["O", "12i", 0.0045, 0.3656, 0.64]], "relaxed_in": "r²SCAN", "starting_structure": "a calculated one from the Alexandria database"}, "values": {"r²SCAN_gap_without_the_coupling_eV": 2.61, "r²SCAN_gap_with_the_coupling_eV": 2.63, "valence_top_at": "near k = (0.15, 0.15, 0.19)", "conduction_bottom_at": "Γ", "valence_spin_splitting_meV": 0, "valence_spin_splitting_coefficient_α_eV_Å": 0, "conduction_spin_splitting_meV": 0, "conduction_spin_splitting_coefficient_α_eV_Å": 0}, "ground_state": {"method": "r²SCAN", "program": "dft", "energy_above_hull_meV_per_atom": 36, "magnetic_order": "none"}, "notes_on_the_results": {"notes": ["Without the coupling, neither edge is a threefold level that lies clear of the other bands, so no split-off energy is given."]}, "run_times": {"this_property": ["r²SCAN+SOC single point with band energies (18 atoms, 48 k-points, with a search for the band edges over many further k-points): 17 s on 16 vCPUs (AMD EPYC)."]}}